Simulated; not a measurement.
{"formula": "Y2ScGe2", "space_group": "P4/mbm", "property": "magnetic ground state among collinear orders", "method": {"name": "r²SCAN", "program": "dft", "known_error": "On metals with no moment on V to Ni or in an f shell in our tests, it told rightly whether a magnet has a net moment or is an antiferromagnet in 4 of 7, gave moments to 7 of 18 that have no magnetic order, and made weak magnets' moments several times too large. Its competing phases and elements may have used any of our builds. Put on one zero, their energies agreed within 0.13 meV per atom in nine of ten, but about one magnetic run in fifty ended in another state."}, "notes": ["The moments are spins alone, and a site's is that within a sphere whose radius is about 0.4 of its atom's shortest bond.", "The polarisation is averaged over about 0.1 eV."], "caution": "Some of these results are doubtful; see the notes after them.", "values": {"magnetic_order": "ferromagnetic", "kind_of_order_is_decided_in_this_method": true, "net_moment_μB_per_formula_unit": 0.54, "magnetisation_T": 0.055, "site_moments_μB": {"Y": 0.05, "Sc": 0.16}, "spin_polarisation_at_fermi_level_percent": 1, "list_of_orders": [{"order": "parallel spins", "energy_meV_per_magnetic_atom": 0}, {"order": "no moments", "energy_meV_per_magnetic_atom": 6.7}]}, "structure": {"cell": {"a": 7.336, "c": 4.261}, "sites": [["Y", "4g", 0.1737, 0.6737, 0], ["Sc", "2b", 0, 0, 0.5], ["Ge", "4h", 0.3724, 0.8724, 0.5]], "relaxed_in": "r²SCAN", "starting_structure": "a calculated one from the Alexandria database"}, "ground_state": {"method": "r²SCAN", "program": "dft", "energy_above_hull_meV_per_atom": 36}, "notes_on_the_results": {"notes": ["By their coarse meshes of k-points, the list's energies can be several meV off.", "DFT often gives a metal weak moments that the real one lacks, so this one's may not be real.", "This is the lowest state found from nine collinear starts. The list's distances and energies, per Sc, are from rougher runs with fewer k-points, on the structure relaxed from parallel spins. With the two compared states relaxed and with the full k-points, the best other state lies 5.2 meV per Sc higher."]}}